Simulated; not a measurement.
{"formula": "Ba2TiO4", "space_group": "P2_1/c", "property": "relaxed structure and ground state", "method": {"name": "LDA", "program": "dft", "in_general": "The crystal is relaxed with density functional theory in a plane-wave PAW code, using LDA, the local density approximation, with spin. DFT starts from a learned potential's guess (PET-MAD or PET-OMat) where that lies near the starting structure, and from the starting structure too where the guess goes far. A few collinear magnetic orders are tried wherever a moment survives, and the relaxation keeps the starting symmetry unless such an order lowers it. All this is at 0 K, for perfectly ordered crystals, without zero-point energy, spin–orbit coupling, a Hubbard U or long-range dispersion forces.", "caveats": ["Its PAW files were made for PBE, and in tests two programs' LDA formation energies typically differed by 0.01 eV per atom, and by 0.02 in oxides."]}, "structure": {"cell": {"a": 6.028, "b": 7.533, "c": 11.581, "beta": 117.22}, "sites": [["Ba", "4e", 0.0231, 0.0003, 0.301], ["Ba", "4e", 0.3056, 0.1573, 0.0743], ["Ti", "4e", 0.3435, 0.7202, 0.0827], ["O", "4e", 0.1385, 0.6728, 0.6365], ["O", "4e", 0.2596, 0.6816, 0.4254], ["O", "4e", 0.2761, 0.011, 0.566], ["O", "4e", 0.3306, 0.2394, 0.8107]], "relaxed_in": "LDA", "starting_structure": "a measured one from the Crystallography Open Database", "before_relaxation": {"space_group": "P2_1/c", "cell": {"a": 6.096, "b": 7.681, "c": 11.902, "beta": 117.77}, "sites": [["Ba", "4e", 0.0285, 0.0002, 0.3006], ["Ba", "4e", 0.31, 0.1588, 0.0754], ["Ti", "4e", 0.3413, 0.7202, 0.0824], ["O", "4e", 0.1445, 0.6757, 0.6396], ["O", "4e", 0.2505, 0.6801, 0.4267], ["O", "4e", 0.2872, 0.0066, 0.569], ["O", "4e", 0.3333, 0.2366, 0.8143]]}}, "values": {"volume_Å3_per_atom": 16.7, "density_g_per_cm3": 5.49, "formation_energy_eV_per_atom": -3.331, "band_gap_eV": 4.25, "least_direct_gap_eV": 4.42, "magnetic_order": "none"}, "measured": ["Measured at an unlisted temperature: a = 6.096 Å, b = 7.681 Å, c = 11.902 Å and β = 117.77° (Wu and Brown, Acta Crystallographica B 29, 2009, 1973; COD 2107242). The relaxed volume is 5.2% smaller. In the measured cell, the relaxed fractional coordinates put every atom within 0.07 Å of its measured place."], "notes_on_the_results": {"notes": ["Relaxed Ba₂TiO₄: space group P2_1/c, 28 atoms in the primitive cell, 16.70 Å³ per atom, 5.49 g/cm³", "Neighbours: Ba1 has 8 O at 2.64 to 2.86 Å. Ba2 has 7 O at 2.50 to 3.18 Å [1 more O at 3.41 Å]. Ti has 4 O (1 at 1.78, 1 at 1.80 and 2 at 1.81 Å) [TiO₄ tetrahedron, angles 104 to 113°]. O1 and O2 have 1 Ti at 1.81 Å and 4 Ba at 2.63 to 3.02 Å. O3 has 1 Ti at 1.78 Å and 3 Ba (1 at 2.50, 1 at 2.73 and 1 at 2.86 Å). O4 has 1 Ti at 1.80 Å and 4 Ba (3 at 2.64 to 2.78 and 1 at 3.18 Å). The shortest Ba–Ti distance is 3.30 Å and Ba–Ba 3.83 Å.", "Formation energy: −3.331 eV per atom, from bcc Ba (space group Im-3m), ω-Ti (space group P6/mmm; LDA puts this form 24 meV per atom lower than hcp Ti) and O₂ molecules.", "Magnetism: no moments survive from a start with parallel spins.", "Band gap (LDA): 4.25 eV, indirect, from the zone-boundary point k = (0.5, 0, 0) to Γ. The least direct gap is 4.42 eV, at Γ. Here k is in the reciprocal axes of the conventional cell."]}, "run_times": {"this_calculation": ["LDA single point (28 atoms, 24 k-points, spin-polarised): 17 s on 4 vCPUs (AMD EPYC).", "LDA single point (28 atoms, 90 k-points): 8 s on 16 vCPUs (AMD EPYC).", "LDA relaxation (28 atoms, 24 k-points, 5 steps): 8 s on 16 vCPUs (AMD EPYC).", "LDA single point with band energies (28 atoms, 24 k-points, bands at 74 k-points): 13 s on 16 vCPUs (AMD EPYC).", "LDA single point with band energies, 2 runs (28 atoms, 24 k-points): 13 s (bands at 10 k-points) and 14 s (bands at 20 k-points) on 4 vCPUs (AMD EPYC).", "Together these used 11 vCPU-minutes."]}}